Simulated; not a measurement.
{"formula": "Li2Hf(BO3)2", "space_group": "P-3", "property": "electric field gradients and quadrupole couplings", "method": {"name": "r²SCAN+rVV10", "program": "dft", "known_error": "In our tests on 74 crystals, 83 quadrupole couplings of various elements lay typically 10% from the measured ones, and within 25% four times in five, though small ones can be far off."}, "notes": ["The gradients are for atoms at rest. Vzz is the tensor's principal value of largest size. A coupling is the size of eQVzz/h, for the isotope's tabulated quadrupole moment Q (Stone, IAEA, INDC(NDS)-0833, 2021).", "Spin–orbit coupling is left out, which can move the gradients at and beside Hf. In our tests it moved some heavy elements' by next to nothing, and Bi's in Bi₂Se₃ by over half.", "The remaining notes are on the crystal's structure and ground state.", "The gap in r²SCAN+rVV10 is typically 20 to 30% too narrow, by our tests."], "caution": "Some of these results are doubtful; see the notes after them.", "values": {"sites": {"Li": {"Vzz_1e21_V_per_m2": 0.31, "asymmetry": 0.0, "isotope": "7Li", "quadrupole_coupling_size_MHz": 0.304, "highest_NQR_line_MHz": 0.152}, "Hf": {"Vzz_1e21_V_per_m2": -7.68, "asymmetry": 0.0, "isotope": "177Hf", "quadrupole_coupling_size_MHz": 626, "highest_NQR_line_MHz": 134}, "B": {"Vzz_1e21_V_per_m2": 2.69, "asymmetry": 0.0, "Vzz_axis": "along c", "isotope": "11B", "quadrupole_coupling_size_MHz": 2.64, "highest_NQR_line_MHz": 1.32}, "O": {"Vzz_1e21_V_per_m2": -5.97, "asymmetry": 0.85, "isotope": "17O", "quadrupole_coupling_size_MHz": 3.7, "highest_NQR_line_MHz": 1.0}}}, "structure": {"cell": {"a": 4.871, "c": 5.648}, "sites": [["Li", "2d", "1/3", "2/3", 0.3144], ["Hf", "1a", 0, 0, 0], ["B", "2d", "1/3", "2/3", 0.786], ["O", "6g", 0.063, 0.374, 0.7832]], "relaxed_in": "r²SCAN+rVV10", "starting_structure": "a calculated one from the Alexandria database"}, "ground_state": {"method": "r²SCAN+rVV10", "program": "dft", "energy_above_hull_meV_per_atom": 98, "magnetic_order": "none"}, "notes_on_the_results": {"notes": ["By Löwdin's projections, B's p orbital along the axis of Vzz holds 0.56 electrons, and the two across it 0.64 each on average. These counts move charge from anions to cations, so they compare only between sites with like neighbours, and to about 0.03 electron. In our tests an imbalance of under 0.2 electron followed the gradient poorly.", "Where the asymmetry is near 1, Vzz's sign and axis say little."]}, "run_times": {"this_property": ["r²SCAN+rVV10 single point with electric field gradients (11 atoms, 375 k-points): 20 s on 4 vCPUs (Intel Xeon).", "r²SCAN+rVV10 single point (11 atoms, 375 k-points): 24 s on 4 vCPUs (Intel Xeon).", "Together these used 2.9 vCPU-minutes."]}}